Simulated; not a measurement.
{"formula": "Sr2Au2Bi", "space_group": "P4/mbm", "property": "relaxed structure and formation energy", "method": {"name": "r²SCAN+rVV10", "program": "dft"}, "notes": ["The values with spin–orbit coupling rest on a further run, with no atom moved. All the others leave it out.", "The hull is built from a list of measured and predicted phases of these elements, in the same method. Most of those were relaxed by a learned potential and then loosely by DFT, which in a few left the potential's cell as it was.", "In our tests the cohesive energies of 22 transition metals missed by 0.4 eV per atom on average, and a compound carries its elements' errors in proportion.", "Without spin–orbit coupling, which lowers free atoms of Tl, Pb, Bi and Po, the cohesive energy is too high.", "The states at the Fermi level are averaged over about 0.1 eV.", "The formation energy is relative to fcc Sr (ferromagnetic in r²SCAN+rVV10, unlike the real metal; the moments lower that metal by about 8 meV per Sr atom), fcc Au and rhombohedral Bi."], "values": {"formation_energy_eV_per_atom": -0.802, "energy_above_hull_meV_per_atom": 77, "cohesive_energy_eV_per_atom": 3.61, "band_gap_eV": 0.0, "states_at_fermi_level_per_eV_per_atom": 0.42, "unenhanced_sommerfeld_coefficient_mJ_per_K2_per_mol_of_atoms": 1.0, "density_g_per_cm3": 9.23, "volume_Å3_per_atom": 28.0, "magnetic_order": "none", "formation_energy_with_spin_orbit_eV_per_atom": -0.8, "band_gap_with_spin_orbit_eV": 0.0, "states_at_fermi_level_with_spin_orbit_per_eV_per_atom": 0.38, "dimensions_of_bonding": 3, "is_polar": false, "nearest_neighbours_Å": {"Au–Au": 2.77, "Sr–Au": 3.13, "Au–Bi": 3.33}, "neighbours": {"Sr": "6 Au (2 at 3.13 and 4 at 3.23 Å) and 4 Bi at 3.67 Å", "Au": "1 Au at 2.77 Å, 6 Sr (2 at 3.13 and 4 at 3.23 Å) and 2 Bi at 3.33 Å", "Bi": "4 Au at 3.33 Å and 8 Sr at 3.67 Å"}, "lowest_mixture_of_other_formulas": [{"formula": "SrAu2", "space_group": "Imma", "share_of_atoms": 0.4, "formation_energy_eV_per_atom": -0.754, "structure_is_from": "the Materials Project"}, {"formula": "Sr5AuBi3", "space_group": "P6_3/mcm", "share_of_atoms": 0.3, "formation_energy_eV_per_atom": -1.093, "structure_is_from": "our own calculations"}, {"formula": "SrAuBi", "space_group": "P6_3/mmc", "share_of_atoms": 0.3, "formation_energy_eV_per_atom": -0.83}], "energy_above_that_mixture_meV_per_atom": 77}, "structure": {"cell": {"a": 8.315, "c": 4.05}, "sites": [["Sr", "4g", 0.1789, 0.6789, 0], ["Au", "4h", 0.3822, 0.8822, 0.5], ["Bi", "2b", 0, 0, 0.5]], "relaxed_in": "r²SCAN+rVV10", "before_relaxation": {"source": "a calculated one from the Alexandria database", "space_group": "P4/mbm", "cell": {"a": 8.609, "c": 3.939}, "sites": [["Sr", "4g", 0.1771, 0.6771, 0], ["Au", "4h", 0.3826, 0.8826, 0.5], ["Bi", "2b", 0, 0, 0.5]]}}, "notes_on_the_results": {"notes": ["DFT reaches this structure both by itself and after a learned potential has taken the relaxation's first steps. No distortion of lower symmetry was looked for, except any that an order of spins or orbitals brings, so the crystal may be unstable against one.", "Another structure of this formula, one from OQMD in space group Cmmm, lies 65 meV per atom below the crystal. That structure has a formation energy of −0.867 eV per atom and 28.0 Å³ per atom, and is listed with 5 atoms in its primitive cell. On its own mesh of k-points, that structure's gap is zero in r²SCAN+rVV10.", "No lower state came from starting with parallel or opposed spins."], "on_the_method": {"known_error": "On compounds with a large volume per atom in our tests, it missed measured formation enthalpies by 0.06 eV per atom and volumes by 1.7% on average. Its competing phases and elements may have used any of our builds. Put on one zero, their energies agreed within 0.13 meV per atom in nine of ten, but about one magnetic run in fifty ended in another state."}}, "run_times": {"relaxation_and_ground_state": ["The learned potential PET-MAD, first guess at the structure, which DFT may not use (10 atoms): 13 s on 4 vCPUs (AMD EPYC).", "r²SCAN+rVV10 single point, 16 runs (10 atoms): from 10 s (128 k-points, light settings) to 37 s (288 k-points) on 4 vCPUs (Intel Xeon), summing to 4.7 min.", "r²SCAN+rVV10 single point, 6 runs (20 atoms, spin-polarised, light settings): from 6 s (54 k-points) to 31 s (64 k-points) on 16 vCPUs, summing to 1.7 min.", "r²SCAN+rVV10 relaxation, 5 runs (10 atoms): from 9 s (350 k-points, 7 steps) to 18 s (160 k-points, 8 steps) on 16 vCPUs, summing to 64 s.", "r²SCAN+rVV10 relaxation (10 atoms, 72 k-points, 5 steps): 18 s on 4 vCPUs (Intel Xeon).", "r²SCAN+rVV10 single point with band energies (10 atoms, 160 k-points, bands at 103 k-points): 11 s on 16 vCPUs (AMD EPYC).", "r²SCAN+rVV10 single point with density of states (10 atoms, 64 k-points, 512-point k-mesh for the density of states): 15 s on 16 vCPUs (Intel Xeon).", "r²SCAN+rVV10+SOC single point with density of states (10 atoms, 64 k-points, 512-point k-mesh for the density of states): 51 s on 16 vCPUs (Intel Xeon).", "Together these used 85 vCPU-minutes."]}}